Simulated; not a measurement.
{"formula": "Rb3KTl2Cl6", "space_group": "C2/m", "property": "band gap", "method": {"name": "HSE06, without phonons or spin–orbit coupling, but for the values that name the coupling", "program": "dft", "known_error": "In our tests on ten halides of Tl or Pb, HSE06 without spin–orbit coupling missed the measured gap by 0.3 eV on average, either way."}, "notes": ["The change that spin–orbit coupling makes to the gap is from HSE06 made self-consistent with it.", "In our tests on five halides of Tl or Pb, HSE06's gap with the coupling was 0.4 to 1.0 eV narrower than the measured one.", "Coordinates of k are in the reciprocal axes of the conventional cell."], "structure": {"cell": {"a": 7.899, "b": 13.669, "c": 7.849, "beta": 109.58}, "sites": [["Rb", "2a", 0, 0, 0], ["Rb", "4g", 0, 0.3305, 0], ["K", "2d", 0, 0.5, 0.5], ["Tl", "4h", 0, 0.1657, 0.5], ["Cl", "4i", 0.2542, 0, 0.7443], ["Cl", "8j", 0.244, 0.3362, 0.7413]], "relaxed_in": "r²SCAN+rVV10", "starting_structure": "a calculated one from the Alexandria database"}, "values": {"band_gap_eV": 4.91, "gap_type": "direct", "valence_top_at": "zone-boundary point k = (0, 0, 0.5)", "conduction_bottom_at": "zone-boundary point k = (0, 0, 0.5)", "least_direct_gap_eV": 4.91, "band_gap_with_spin_orbit_eV": 4.7, "least_direct_gap_with_spin_orbit_eV": 4.7}, "ground_state": {"method": "r²SCAN+rVV10", "program": "dft", "energy_above_hull_meV_per_atom": 17, "band_gap_eV": 4.29, "band_gap_with_spin_orbit_eV": 4.07, "magnetic_order": "none"}, "notes_on_the_results": {"notes": ["The valence bands are as high at a point near k = (0.08, 0, −0.33), to within 0.01 eV."]}, "run_times": {"this_property": ["HSE06 single point with band energies, 2 runs (12 atoms): 11 s (12 k-points, bands at 3 k-points) and 19 s (18 k-points, bands at 7 k-points) on 16 vCPUs (AMD EPYC).", "HSE06+SOC single point with band energies (12 atoms, 12 k-points, bands at 3 k-points): 61 s on 16 vCPUs (AMD EPYC).", "Together these used 24 vCPU-minutes."]}}